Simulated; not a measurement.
{"formula": "BaAc2ZnO5", "space_group": "I4/mcm", "property": "electric field gradients and quadrupole couplings", "method": {"name": "r²SCAN", "program": "dft", "known_error": "In our tests on 74 crystals, 83 quadrupole couplings of various elements lay typically 10% from the measured ones, and within 25% four times in five, though small ones can be far off."}, "notes": ["The gradients are for atoms at rest. Vzz is the tensor's principal value of largest size. A coupling is the size of eQVzz/h, for the isotope's tabulated quadrupole moment Q (Stone, IAEA, INDC(NDS)-0833, 2021). A site's number counts its element's sites in the structure's order.", "We haven't compared a gradient at Ac with measurement, so the known error doesn't cover it.", "The values leave out spin–orbit coupling.", "The remaining notes are on the crystal's structure and ground state.", "The gap in r²SCAN is typically 20 to 30% too narrow, by our tests."], "structure": {"cell": {"a": 7.132, "c": 11.664}, "sites": [["Ba", "4a", 0, 0, 0.25], ["Zn", "4b", 0, 0.5, 0.25], ["Ac", "8h", 0.1738, 0.6738, 0], ["O", "4c", 0, 0, 0], ["O", "16l", 0.1437, 0.6437, 0.3635]], "relaxed_in": "r²SCAN", "starting_structure": "a calculated one from the Alexandria database"}, "values": {"sites": {"Ba": {"Vzz_1e21_V_per_m2": -5.58, "asymmetry": 0.0, "isotope": "137Ba", "quadrupole_coupling_size_MHz": 31.8, "highest_NQR_line_MHz": 15.9}, "Zn": {"Vzz_1e21_V_per_m2": -4.71, "asymmetry": 0.0, "Vzz_axis": "along c", "isotope": "67Zn", "quadrupole_coupling_size_MHz": 13.9, "highest_NQR_line_MHz": 4.17}, "Ac": {"Vzz_1e21_V_per_m2": 17.3, "asymmetry": 0.36}, "O1": {"Vzz_1e21_V_per_m2": 0.86, "asymmetry": 0.0, "isotope": "17O", "quadrupole_coupling_size_MHz": 0.535, "highest_NQR_line_MHz": 0.16}, "O2": {"Vzz_1e21_V_per_m2": 2.69, "asymmetry": 0.32, "isotope": "17O", "quadrupole_coupling_size_MHz": 1.67, "highest_NQR_line_MHz": 0.49}}}, "ground_state": {"method": "r²SCAN", "program": "dft", "energy_above_hull_meV_per_atom": 0, "magnetic_order": "none"}, "run_times": {"this_property": ["r²SCAN single point with electric field gradients (18 atoms, 128 k-points): 27 s on 4 vCPUs (Intel Xeon)."]}}